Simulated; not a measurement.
{"series": "Fe through sheets with a six-atom hole (one ring) whose 6 rim atoms each carry one H", "what_changes": "the sheet", "about": "These values are gathered from the members' own records, and the series may have further members that aren't given here. A pair of members is compared in the methods that have both. The methods disagree on it if two put it in opposite orders, each by more than any stated margin, and it's otherwise too close to tell if one is within that margin. Signs are counted likewise. A percentage is null where the mean size is within the margin. Agreement between methods doesn't show that they're right.", "quantities": [{"quantity": "the barrier for one neutral atom to pass through, from where it lands on the upper face (0 where it falls into the opening; a low one can hide a deep trap, as it leaves out the energy to get away), in eV", "methods_and_checks": ["Plane-wave PAW DFT in our DFT code, on a neutral, free-standing sheet. r²SCAN+rVV10 (in TaS₂ and NbS₂, rev-vdW-DF2) relaxed the minima and paths, which the learned potential PET-MAD-S 1.6 proposed, and the other functionals are single points at its structures. The barriers are unchecked, as we found no measured one for a metal's passage through a known opening. Against related measurements, mostly on supported sheets or bulk crystals, r²SCAN+rVV10 missed two of our marks. Taking a top under the free atom's energy plus 0.3 eV as passable, it gave 4 of 5 reported outcomes (3 of them inferred with DFT's help), but not the only one that was blocked, Au at bilayer silica. For K on graphene it gave a binding 46% (0.46 eV) stronger, and a height just over 7% lower, than those on graphite, against marks of 25% and 7%. It met our marks on 6 bond lengths in graphene's holes (1.2% off on average; 4 are EXAFS fits of N-doped carbon powders) and on adatoms' sites and magnetism (5 of 6 right, but not Co's site). The search can miss a lower path or minimum. A second one, with other random starts and twice the effort, moved 5 of 58 random cases' barriers by over 0.1 eV: one down by 0.4 eV (53%), and four up by 8 to 14%. Another learned potential led DFT to a barrier over 0.1 eV lower in 2 of 27 (by 4 to 5%), and to such a deeper minimum in 1 of 28 (by 7% of its binding). Cells about twice as large moved 10 barriers by 0.05 eV on average (1.5% of their mean, but 45% of the smallest), and their binding energies by up to 7%, though the cases that depend most on the k-mesh weren't among them. In 4 cases VASP, on the same structures, differed by up to 0.02 eV in the barrier (at most 8%) and up to 0.13 eV in the binding energy (29% of that one)."], "members": [{"member": "graphene", "note": "In r²SCAN+rVV10 the cell's moment is 4 μB at the upper landing and 2 at the top, so the barrier assumes that the spin changes freely on the way. The top is a crossing of two electronic states, and not a smooth saddle. Other functionals would put that crossing elsewhere, so their single points there are probably too low.", "r²SCAN+rVV10": 1.01, "HSE06+rVV10": 1.14, "rev-vdW-DF2": 0.7, "RPBE": 0.73}, {"member": "monolayer h-BN", "note": "In r²SCAN+rVV10 the cell's moment is 4 μB at the upper landing and 2 at the top, so the barrier assumes that the spin changes freely on the way.", "r²SCAN+rVV10": 0.71, "HSE06+rVV10": 1.02, "rev-vdW-DF2": 0.22, "RPBE": 0.37}], "agreement": {"margin": 0.1, "all methods": {"on_each_member's_sign": {"disagree": 0}, "on_each_pair's_order": {"agree": 1, "disagree": 0}}, "HSE06+rVV10 against r²SCAN+rVV10": {"on_each_member's_sign": {"disagree": 0}, "on_each_pair's_order": {"agree": 1, "disagree": 0}, "mean_difference": 0.22, "mean_absolute_difference_as_percent_of_the_mean_size": 25.6, "mean_absolute_difference_in_changes_between_members_as_percent_of_their_mean_size": 60.0}, "rev-vdW-DF2 against r²SCAN+rVV10": {"on_each_member's_sign": {"disagree": 0}, "on_each_pair's_order": {"agree": 1, "disagree": 0}, "mean_difference": -0.4, "mean_absolute_difference_as_percent_of_the_mean_size": 46.5, "mean_absolute_difference_in_changes_between_members_as_percent_of_their_mean_size": 60.0}, "RPBE against r²SCAN+rVV10": {"on_each_member's_sign": {"disagree": 0}, "on_each_pair's_order": {"agree": 1, "disagree": 0}, "mean_difference": -0.31, "mean_absolute_difference_as_percent_of_the_mean_size": 36.0, "mean_absolute_difference_in_changes_between_members_as_percent_of_their_mean_size": 20.0}}}, {"quantity": "the atom's binding energy in the deepest minimum that was found at the opening with the sheet's atoms in their places, from the free atom (positive where it binds), in eV", "methods_and_checks": ["Plane-wave PAW DFT in our DFT code, on a neutral, free-standing sheet. r²SCAN+rVV10 (in TaS₂ and NbS₂, rev-vdW-DF2) relaxed the minima and paths, which the learned potential PET-MAD-S 1.6 proposed, and the other functionals are single points at its structures. The barriers are unchecked, as we found no measured one for a metal's passage through a known opening. Against related measurements, mostly on supported sheets or bulk crystals, r²SCAN+rVV10 missed two of our marks. Taking a top under the free atom's energy plus 0.3 eV as passable, it gave 4 of 5 reported outcomes (3 of them inferred with DFT's help), but not the only one that was blocked, Au at bilayer silica. For K on graphene it gave a binding 46% (0.46 eV) stronger, and a height just over 7% lower, than those on graphite, against marks of 25% and 7%. It met our marks on 6 bond lengths in graphene's holes (1.2% off on average; 4 are EXAFS fits of N-doped carbon powders) and on adatoms' sites and magnetism (5 of 6 right, but not Co's site). The search can miss a lower path or minimum. A second one, with other random starts and twice the effort, moved 5 of 58 random cases' barriers by over 0.1 eV: one down by 0.4 eV (53%), and four up by 8 to 14%. Another learned potential led DFT to a barrier over 0.1 eV lower in 2 of 27 (by 4 to 5%), and to such a deeper minimum in 1 of 28 (by 7% of its binding). Cells about twice as large moved 10 barriers by 0.05 eV on average (1.5% of their mean, but 45% of the smallest), and their binding energies by up to 7%, though the cases that depend most on the k-mesh weren't among them. In 4 cases VASP, on the same structures, differed by up to 0.02 eV in the barrier (at most 8%) and up to 0.13 eV in the binding energy (29% of that one)."], "members": [{"member": "graphene", "note": "The top is a crossing of two electronic states, and not a smooth saddle. Other functionals would put that crossing elsewhere, so their single points there are probably too low.", "r²SCAN+rVV10": 1.08, "HSE06+rVV10": 0.55, "rev-vdW-DF2": 0.98, "RPBE": 0.44}, {"member": "monolayer h-BN", "r²SCAN+rVV10": 0.71, "HSE06+rVV10": 0.18, "rev-vdW-DF2": 0.56, "RPBE": 0.11}], "agreement": {"margin": 0.1, "all methods": {"on_each_member's_sign": {"disagree": 0}, "on_each_pair's_order": {"agree": 1, "disagree": 0}}, "HSE06+rVV10 against r²SCAN+rVV10": {"on_each_member's_sign": {"disagree": 0}, "on_each_pair's_order": {"agree": 1, "disagree": 0}, "mean_difference": -0.53, "mean_absolute_difference_as_percent_of_the_mean_size": 59.2, "mean_absolute_difference_in_changes_between_members_as_percent_of_their_mean_size": 0.0}, "rev-vdW-DF2 against r²SCAN+rVV10": {"on_each_member's_sign": {"disagree": 0}, "on_each_pair's_order": {"agree": 1, "disagree": 0}, "mean_difference": -0.125, "mean_absolute_difference_as_percent_of_the_mean_size": 14.0, "mean_absolute_difference_in_changes_between_members_as_percent_of_their_mean_size": 13.5}, "RPBE against r²SCAN+rVV10": {"on_each_member's_sign": {"disagree": 0}, "on_each_pair's_order": {"agree": 1, "disagree": 0}, "mean_difference": -0.62, "mean_absolute_difference_as_percent_of_the_mean_size": 69.3, "mean_absolute_difference_in_changes_between_members_as_percent_of_their_mean_size": 10.8}}}]}